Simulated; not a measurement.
{"formula": "GaAs", "space_group": "F-43m", "property": "the thermal expansion, the Grüneisen parameter, and the volume and bulk modulus when warm", "method": {"name": "quasi-harmonic phonons, starting from the crystal as relaxed in r²SCAN", "program": "The DFT code; the learned potential PET-OMAD; the learned potential PET-MAD; the learned potential PET-OMat", "settings": {"functional": "r2SCAN", "axes": false}, "run_in": "r²SCAN", "by_quantity": ["bulk modulus: r²SCAN, Reuss's bound at 300 K", "Grüneisen parameter, linear thermal expansion: r²SCAN, quasi-harmonic to first order, at 300 K", "heat capacity: r²SCAN, quasi-harmonic to first order, at constant pressure, with the electrons' part, if any, at 300 K", "mean linear thermal expansion: r²SCAN, quasi-harmonic to first order"], "in_general": "Phonons at a few wavevectors are calculated with the crystal pulled and pushed, after relaxing it in the chosen functional. Grüneisen's relation gives the expansion, at the volume of 0 K. Further anharmonicity and magnetic disorder are left out. For 50 simple crystals at 300 K, PBEsol and r²SCAN were typically 5–10% off measurement, and one time in ten a quarter off (Adachi, 2009; Corruccini and Gniewek, 1961; others). The DFT code gives the forces and stresses. Our own scripts take the compliance and the phonons by finite differences, and sum over the modes. Learned potentials, on structures that they relaxed, usually guide the choice of wavevectors and swelling.", "caveats": ["Learned potentials only chose its wavevectors and screened its stability.", "This first-order formula was chosen here over the full quasi-harmonic one because it matched measured expansions better, and this crystal may have been among those compared."]}, "caution": "Some of these results are doubtful; see the notes after them.", "structure": {"cell": {"a": 5.666}, "sites": [["Ga", "4a", 0, 0, 0], ["As", "4c", 0.25, 0.25, 0.25]], "relaxed_in": "r²SCAN", "starting_structure": "a measured one from the Crystallography Open Database"}, "values": {"mean_linear_thermal_expansion_at_300_K_by_r²SCAN_in_10⁻⁶/K": 6.4, "mean_linear_thermal_expansion_from_300_to_1000_K_by_r²SCAN_in_10⁻⁶/K": 7.0, "mean_Grüneisen_parameter_at_300_K_by_r²SCAN": 0.82, "thermal_pressure_coefficient_at_300_K_by_r²SCAN_in_MPa/K": 1.38, "Reuss_bulk_modulus_at_300_K_by_r²SCAN_in_GPa": "70.4 (and 72.4 at 0 K without vibrations)", "heat_capacity_at_constant_pressure_at_300_K_by_r²SCAN_in_J/(K·mol_of_atoms)": 23.3, "volume_at_300_K_with_vibrations_by_r²SCAN_in_Å³_per_atom": "22.9 (and 22.74 without them)", "mean_linear_thermal_expansion_at_300_K_in_the_full_quasi-harmonic_approximation_by_r²SCAN_in_10⁻⁶/K": 6.6, "share_of_the_positive_part_of_the_expansion_at_300_K_that_modes_with_a_negative_Grüneisen_parameter_cancel_by_r²SCAN_in_%": 8}, "notes_on_the_results": {"notes": ["Thermal expansion, quasi-harmonic to first order, in the DFT code with r²SCAN. The phonons are frozen waves at 6 special wavevectors, in supercells of up to 12 atoms, with the crystal pulled and pushed by up to 0.8%. The wavevectors were chosen by the learned potentials PET-OMAD and PET-MAD, which give 6.2 and 7.1 × 10⁻⁶/K for the mean coefficient, on structures that the potentials relaxed and DFT didn't. In our tests such a set typically missed a denser one's mean coefficient by 1%, and one time in ten by 4%.", "At 300 K the mean linear coefficient is 6.4 × 10⁻⁶/K. The mean coefficient is 2.9 at 100 K, 5.6 at 200 K, 6.7 at 400 K, 6.9 at 500 K, 7.0 at 700 K, 7.1 at 1000 K and 7.1 at 1300 K, and averages 7.0 from 300 to 1000 K. The modes and the stiffness are kept as at 0 K, so a real crystal's coefficient usually rises further when hot.", "At 300 K the coefficient is the mean Grüneisen parameter, 0.82, times the heat capacity, 1.69 J/(K cm³), over three times the bulk modulus, 71.4 GPa by Reuss's bound, all at the volume that zero-point motion gives at 0 K. The first two multiply to the thermal pressure coefficient, by which the pressure rises at fixed volume: 1.38 MPa/K. The full quasi-harmonic approximation, which lets the crystal soften as it swells and here, as a simplification, takes each frequency as a straight line in the strain, gives 6.6 × 10⁻⁶/K, and in insulators tends to overshoot.", "The lowest third of the modes, at 83 cm⁻¹ on average and with 56% of their kinetic energy on Ga, have a Grüneisen parameter of −0.09, and add −0.3 × 10⁻⁶/K to the mean coefficient. For the middle third (201 cm⁻¹, 51% on As) those are 1.22 and 3.2, and for the highest (258 cm⁻¹, 55% on As) 1.41 and 3.5. In our test, a finer set of wavevectors typically moved such a parameter by under 0.1, but by up to 0.4, and a frequency by up to 6%. Modes with a negative Grüneisen parameter cancel 8% of what the rest adds.", "Zero-point motion changes the static crystal's volume by +0.37%, and warming to 300 K by a further +0.34%, which makes 22.90 Å³ per atom. That takes the bulk modulus from the static crystal's 72.4 GPa to 70.4. The heat capacity at 300 K is 23.2 J/(K·mol of atoms) at constant volume, and 23.3 at constant pressure.", "The calculated modes' frequencies follow, in cm⁻¹ at the volume of 0 K, with each one's Grüneisen parameter under an even pressure in brackets. At q = (1/6, 1/6, 1/6), which stands for 7.4% of the zone: 2 × 41 (0.01), 89 (1.22), 2 × 260 (1.29), 280 (1.08). At L, which stands for 3.7% of the zone: 2 × 64 (−0.96), 209 (0.54), 234 (1.66), 2 × 256 (1.45). At q = (1/2, 1/6, 1/6), which stands for 22.2% of the zone: 70 (−0.24), 82 (0.28), 140 (1.12), 249 (1.46), 252 (1.47), 269 (1.14). At q = (1/2, 1/2, 1/6), which stands for 22.2% of the zone: 73 (−0.43), 95 (0.25), 171 (0.96), 234 (1.44), 252 (1.48), 265 (1.38). At q = (5/6, 1/6, 1/6), which stands for 22.2% of the zone: 82 (−0.73), 101 (−0.07), 191 (1.19), 234 (1.27), 248 (1.64), 258 (1.49). At q = (5/6, 1/2, 1/6), which stands for 22.2% of the zone: 93 (−0.09), 112 (0.15), 184 (1.06), 216 (1.40), 249 (1.63), 263 (1.49). Here q is in the reciprocal axes of the conventional cell.", "In DFT the crystal is stable at the wavevectors that were calculated, near the volume that zero-point motion gives it, and hasn't been tested elsewhere. It is stable throughout the zone in the learned potentials PET-OMAD, PET-MAD and PET-OMat, on structures that the potentials relaxed and DFT didn't. Left out are defects, melting and other changes of phase, and any anharmonicity beyond the modes' shift with strain."], "on_the_method": {"caveats": ["The wavevectors were chosen by the learned potentials PET-OMAD and PET-MAD, which give 6.2 and 7.1 × 10⁻⁶/K for the mean coefficient, on structures that the potentials relaxed and DFT didn't. In our tests such a set typically missed a denser one's mean coefficient by 1%, and one time in ten by 4%.", "For the middle third (201 cm⁻¹, 51% on As) those are 1.22 and 3.2, and for the highest (258 cm⁻¹, 55% on As) 1.41 and 3.5. In our test, a finer set of wavevectors typically moved such a parameter by under 0.1, but by up to 0.4, and a frequency by up to 6%."]}}, "run_times": {"this_calculation": ["The learned potential PET-OMAD, relaxation, and quasi-harmonic phonons in supercells (2-atom unit cell): 16 s on 4 vCPUs (AMD EPYC).", "The learned potential PET-MAD, relaxation, and quasi-harmonic phonons in supercells (2-atom unit cell): 25 s on 4 vCPUs (AMD EPYC).", "The learned potential PET-OMat, relaxation, and quasi-harmonic phonons in supercells (2-atom unit cell): 18 s on 4 vCPUs (AMD EPYC).", "r²SCAN single point, 10 runs: from 2 s (2 atoms, 10×10×10 k-mesh) to 71 s (4 atoms, 500 k-points) on 4 vCPUs (Intel Xeon), summing to 2.7 min.", "r²SCAN single point, 34 runs (12 atoms): from 20 s to 81 s (both of those: 200 k-points) on 16 vCPUs (Intel Xeon), summing to 19 min.", "Together these used 5.3 vCPU-hours."]}}